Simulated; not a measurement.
{"formula": "Ti4Zn3Ga", "space_group": "Pmmm", "property": "a calculation that gave no result", "of": {"calculation": "magnetocrystalline anisotropy", "settings": {"functional": "r2SCAN", "self-consistent": false}}, "method": {"name": "magnetocrystalline anisotropy, for the crystal as relaxed in r²SCAN", "program": "dft"}, "notes": ["The remaining notes are on the crystal's structure and ground state.", "r²SCAN can give a metal moments that are too large, or that the real one lacks, and can choose the wrong order."], "structure": {"cell": {"a": 3.901, "b": 3.979, "c": 7.958}, "sites": [["Ti", "1a", 0, 0, 0], ["Ti", "1c", 0, 0, 0.5], ["Ti", "2r", 0, 0.5, 0.2497], ["Zn", "1f", 0.5, 0.5, 0], ["Zn", "2s", 0.5, 0, 0.2473], ["Ga", "1h", 0.5, 0.5, 0.5]], "relaxed_in": "r²SCAN", "starting_structure": "a calculated one from the Alexandria database"}, "ground_state": {"method": "r²SCAN", "program": "dft", "energy_above_hull_meV_per_atom": 8, "magnetic_order": "antiferromagnetic"}, "notes_on_the_results": {"notes": ["The anisotropy is not settled, since the spins' response to spin–orbit coupling could not be solved."]}, "run_times": {"this_calculation": ["r²SCAN single point with force-theorem magnetic anisotropy, stopped by an error (16 atoms, 250 k-points, spin-polarised): 76 s on 16 vCPUs (AMD EPYC)."]}}